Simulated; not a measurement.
{"series": "Core levels after a step on β-Si₃N₄(0001) with 6.0 NH₂ and 6.0 NH per nm²: a precursor of Si binds at N–H and loses Cl as HCl", "what_changes": "the rest of the precursor", "about": "These values are gathered from the members' own records, and the series may have further members that aren't given here. A pair of members is compared in the methods that have both. The methods disagree on it if two put it in opposite orders, each by more than any stated margin, and it's otherwise too close to tell if one is within that margin. Signs are counted likewise. A percentage is null where the mean size is within the margin. Agreement between methods doesn't show that they're right.", "quantities": [{"quantity": "Si 2p3/2 binding energy from the clean face's vacuum level, in eV", "methods_and_checks": ["Plane-wave PAW DFT in VASP 6.6.1, as the difference of total energies with and without a core hole, corrected on a surface for the hole's periodic images. Each functional takes the same structure, which r²SCAN+rVV10 in our DFT code relaxed, mostly from a learned potential's proposal. Each element's binding energies are tied to one measured line, so the functionals' agreement on their size shows little, and it's their changes between members that test them. The runs have a frozen core, and on our test molecules r²SCAN's 2p shifts of Al, Si, P and S were on average 6 to 7% larger than all-electron PySCF's, by up to 0.6 eV, and some metals' were off by as large a share or more. A small shift whose initial- and final-state parts nearly cancel can be off by a larger one. A member with unlike atoms of an element gives the sort that its note names. Unless the quantity names an element, that atom can be of another element from one member to the next, as the one that binds comes first. Outside metals each face has its own zero, its vacuum level, so a change of binding energy between faces includes that of their potentials, and spectra wouldn't show it as it stands. Members can differ in their site and coverage, and their own records have the known errors."], "members": [{"member": "Si(nPr)Cl₃", "note": "2p3/2 of Si in C3H7Cl2Si, bonded to C and 2 Cl, and to N of the surface; its own record has a doubt; its sort is unchecked against measurements", "r²SCAN": 106.33, "HSE06": 106.4, "PBEsol": 106.18}, {"member": "SiCl₄", "note": "2p3/2 of Si in Cl3Si, bonded to 3 Cl, and to N of the surface; its sort is unchecked against measurements", "r²SCAN": 107.38, "HSE06": 107.46, "PBEsol": 107.15}, {"member": "SiHCl₃", "note": "2p3/2 of Si in Cl2HSi, bonded to H and 2 Cl, and to N of the surface; its sort is unchecked against measurements", "r²SCAN": 106.66, "HSE06": 106.72, "PBEsol": 106.48}, {"member": "SiH₂Cl₂", "note": "2p3/2 of Si in ClH2Si, bonded to 2 H and Cl, and to N of the surface; its sort is unchecked against measurements", "r²SCAN": 105.92, "HSE06": 105.97, "PBEsol": 105.78}, {"member": "SiMe₃Cl", "note": "2p3/2 of Si in C3H9Si, bonded to 3 C, and to N of the surface; its sort is unchecked against measurements", "r²SCAN": 104.6, "HSE06": 104.61, "PBEsol": 104.57}, {"member": "Si₂Cl₆", "note": "2p3/2 of Si in Cl5Si2, bonded to 2 Cl and Si, and to N of the surface; its own record has a doubt; its sort is unchecked against measurements", "r²SCAN": 106.61, "HSE06": 106.72, "PBEsol": 106.47}], "agreement": {"margin": 0.1, "all methods": {"on_each_member's_sign": {"agree": 6, "disagree": 0}, "on_each_pair's_order": {"agree": 14, "disagree": 0, "too_close_to_tell": 1}}, "HSE06 against r²SCAN": {"on_each_member's_sign": {"agree": 6, "disagree": 0}, "on_each_pair's_order": {"agree": 14, "disagree": 0, "too_close_to_tell": 1}, "mean_difference": 0.0633, "mean_absolute_difference_as_percent_of_the_mean_size": 0.1, "mean_absolute_difference_in_changes_between_members_as_percent_of_their_mean_size": 3.7}, "PBEsol against r²SCAN": {"on_each_member's_sign": {"agree": 6, "disagree": 0}, "on_each_pair's_order": {"agree": 14, "disagree": 0, "too_close_to_tell": 1}, "mean_difference": -0.145, "mean_absolute_difference_as_percent_of_the_mean_size": 0.1, "mean_absolute_difference_in_changes_between_members_as_percent_of_their_mean_size": 6.9}}}, {"quantity": "Cl 2p3/2 binding energy from the clean face's vacuum level, in eV", "methods_and_checks": ["Plane-wave PAW DFT in VASP 6.6.1, as the difference of total energies with and without a core hole, corrected on a surface for the hole's periodic images. Each functional takes the same structure, which r²SCAN+rVV10 in our DFT code relaxed, mostly from a learned potential's proposal. Each element's binding energies are tied to one measured line, so the functionals' agreement on their size shows little, and it's their changes between members that test them. The runs have a frozen core, and on our test molecules r²SCAN's 2p shifts of Al, Si, P and S were on average 6 to 7% larger than all-electron PySCF's, by up to 0.6 eV, and some metals' were off by as large a share or more. A small shift whose initial- and final-state parts nearly cancel can be off by a larger one. A member with unlike atoms of an element gives the sort that its note names. Unless the quantity names an element, that atom can be of another element from one member to the next, as the one that binds comes first. Outside metals each face has its own zero, its vacuum level, so a change of binding energy between faces includes that of their potentials, and spectra wouldn't show it as it stands. Members can differ in their site and coverage, and their own records have the known errors."], "members": [{"member": "Si(nPr)Cl₃", "note": "2p3/2 of Cl in C3H7Cl2Si, bonded to Si; its own record has a doubt; its sort is unchecked against measurements", "r²SCAN": 203.98, "HSE06": 203.97, "PBEsol": 203.94}, {"member": "SiCl₄", "note": "2p3/2 of Cl in Cl3Si, bonded to Si; its sort is unchecked against measurements", "r²SCAN": 204.57, "HSE06": 204.57, "PBEsol": 204.52}, {"member": "SiHCl₃", "note": "2p3/2 of Cl in Cl2HSi, bonded to Si; its sort is unchecked against measurements", "r²SCAN": 204.24, "HSE06": 204.22, "PBEsol": 204.19}, {"member": "SiH₂Cl₂", "note": "2p3/2 of Cl in ClH2Si, bonded to Si; its sort is unchecked against measurements", "r²SCAN": 204.05, "HSE06": 204.03, "PBEsol": 204.01}, {"member": "Si₂Cl₆", "note": "2p3/2 of Cl in Cl5Si2, bonded to Si; its own record has a doubt; its sort is unchecked against measurements", "r²SCAN": 204.73, "HSE06": 204.73, "PBEsol": 204.67}], "agreement": {"margin": 0.1, "all methods": {"on_each_member's_sign": {"agree": 5, "disagree": 0}, "on_each_pair's_order": {"agree": 9, "disagree": 0, "too_close_to_tell": 1}}, "HSE06 against r²SCAN": {"on_each_member's_sign": {"agree": 5, "disagree": 0}, "on_each_pair's_order": {"agree": 9, "disagree": 0, "too_close_to_tell": 1}, "mean_difference": -0.01, "mean_absolute_difference_as_percent_of_the_mean_size": 0.0, "mean_absolute_difference_in_changes_between_members_as_percent_of_their_mean_size": 3.0}, "PBEsol against r²SCAN": {"on_each_member's_sign": {"agree": 5, "disagree": 0}, "on_each_pair's_order": {"agree": 9, "disagree": 0, "too_close_to_tell": 1}, "mean_difference": -0.048, "mean_absolute_difference_as_percent_of_the_mean_size": 0.0, "mean_absolute_difference_in_changes_between_members_as_percent_of_their_mean_size": 2.5}}}, {"quantity": "C 1s binding energy from the clean face's vacuum level, in eV", "methods_and_checks": ["Plane-wave PAW DFT in VASP 6.6.1, as the difference of total energies with and without a core hole, corrected on a surface for the hole's periodic images. Each functional takes the same structure, which r²SCAN+rVV10 in our DFT code relaxed, mostly from a learned potential's proposal. Each element's binding energies are tied to one measured line, so the functionals' agreement on their size shows little, and it's their changes between members that test them. The runs have a frozen core, and on our test molecules r²SCAN's 2p shifts of Al, Si, P and S were on average 6 to 7% larger than all-electron PySCF's, by up to 0.6 eV, and some metals' were off by as large a share or more. A small shift whose initial- and final-state parts nearly cancel can be off by a larger one. A member with unlike atoms of an element gives the sort that its note names. Unless the quantity names an element, that atom can be of another element from one member to the next, as the one that binds comes first. Outside metals each face has its own zero, its vacuum level, so a change of binding energy between faces includes that of their potentials, and spectra wouldn't show it as it stands. Members can differ in their site and coverage, and their own records have the known errors."], "members": [{"member": "Si(nPr)Cl₃", "note": "1s of C in C3H7Cl2Si, bonded to 2 H, C and Si; its own record has a doubt; its sort is unchecked against measurements", "r²SCAN": 288.69, "HSE06": 288.74, "PBEsol": 288.75}, {"member": "SiMe₃Cl", "note": "1s of C in C3H9Si, bonded to 3 H and Si; its sort is unchecked against measurements", "r²SCAN": 288.44, "HSE06": 288.46, "PBEsol": 288.47}], "agreement": {"margin": 0.1, "all methods": {"on_each_member's_sign": {"agree": 2, "disagree": 0}, "on_each_pair's_order": {"agree": 1, "disagree": 0}}, "HSE06 against r²SCAN": {"on_each_member's_sign": {"agree": 2, "disagree": 0}, "on_each_pair's_order": {"agree": 1, "disagree": 0}, "mean_difference": 0.035, "mean_absolute_difference_as_percent_of_the_mean_size": 0.0, "mean_absolute_difference_in_changes_between_members_as_percent_of_their_mean_size": 12.0}, "PBEsol against r²SCAN": {"on_each_member's_sign": {"agree": 2, "disagree": 0}, "on_each_pair's_order": {"agree": 1, "disagree": 0}, "mean_difference": 0.045, "mean_absolute_difference_as_percent_of_the_mean_size": 0.0, "mean_absolute_difference_in_changes_between_members_as_percent_of_their_mean_size": 12.0}}}, {"quantity": "shift from the substrate's own line, of a surface atom that the species has changed, in eV", "methods_and_checks": ["Plane-wave PAW DFT in VASP 6.6.1, as the difference of total energies with and without a core hole, corrected on a surface for the hole's periodic images. Each functional takes the same structure, which r²SCAN+rVV10 in our DFT code relaxed, mostly from a learned potential's proposal. Each element's binding energies are tied to one measured line, so the functionals' agreement on their size shows little, and it's their changes between members that test them. The runs have a frozen core, and on our test molecules r²SCAN's 2p shifts of Al, Si, P and S were on average 6 to 7% larger than all-electron PySCF's, by up to 0.6 eV, and some metals' were off by as large a share or more. A small shift whose initial- and final-state parts nearly cancel can be off by a larger one. A member with unlike atoms of an element gives the sort that its note names. Unless the quantity names an element, that atom can be of another element from one member to the next, as the one that binds comes first. Outside metals each face has its own zero, its vacuum level, so a change of binding energy between faces includes that of their potentials, and spectra wouldn't show it as it stands. Members can differ in their site and coverage, and their own records have the known errors."], "members": [{"member": "Si(nPr)Cl₃", "note": "1s of surface N bonded to H and Si, and to Si of the species; its own record has a doubt; its sort is unchecked against measurements", "r²SCAN": 1.11, "HSE06": 1.11, "PBEsol": 1.05}, {"member": "SiCl₄", "note": "1s of surface N bonded to H and Si, and to Si of the species; its sort is unchecked against measurements", "r²SCAN": 1.26, "HSE06": 1.27, "PBEsol": 1.2}, {"member": "SiHCl₃", "note": "1s of surface N bonded to H and Si, and to Si of the species; its sort is unchecked against measurements", "r²SCAN": 1.26, "HSE06": 1.26, "PBEsol": 1.19}, {"member": "SiH₂Cl₂", "note": "1s of surface N bonded to H and Si, and to Si of the species; its sort is unchecked against measurements", "r²SCAN": 1.23, "HSE06": 1.23, "PBEsol": 1.17}, {"member": "SiMe₃Cl", "note": "1s of surface N bonded to H and Si, and to Si of the species; its sort is unchecked against measurements", "r²SCAN": 0.63, "HSE06": 0.62, "PBEsol": 0.58}, {"member": "Si₂Cl₆", "note": "1s of surface N bonded to H and Si, and to Si of the species; its own record has a doubt; its sort is unchecked against measurements", "r²SCAN": 1.32, "HSE06": 1.33, "PBEsol": 1.25}], "agreement": {"margin": 0.1, "all methods": {"on_each_member's_sign": {"agree": 6, "disagree": 0}, "on_each_pair's_order": {"agree": 9, "disagree": 0, "too_close_to_tell": 6}}, "HSE06 against r²SCAN": {"on_each_member's_sign": {"agree": 6, "disagree": 0}, "on_each_pair's_order": {"agree": 9, "disagree": 0, "too_close_to_tell": 6}, "mean_difference": 0.00167, "mean_absolute_difference_as_percent_of_the_mean_size": 0.4, "mean_absolute_difference_in_changes_between_members_as_percent_of_their_mean_size": 3.3}, "PBEsol against r²SCAN": {"on_each_member's_sign": {"agree": 6, "disagree": 0}, "on_each_pair's_order": {"agree": 9, "disagree": 0, "too_close_to_tell": 6}, "mean_difference": -0.0617, "mean_absolute_difference_as_percent_of_the_mean_size": 5.4, "mean_absolute_difference_in_changes_between_members_as_percent_of_their_mean_size": 3.3}}}]}